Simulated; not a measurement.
{"material": "amorphous SiO₂/largely crystalline HfO₂ with an oxide layer of 75% B and 25% Pm", "family": "dipole layers between amorphous silica and largely crystalline hafnia", "design": {"dopant": "B", "codopant": "Pm", "share": 25}, "added_cations_1e14_per_cm2": {"B": 5.44, "Pm": 1.81}, "method": "Learned potentials made this structure. NEP89 quenched the two films, and PET-MAD relaxed them, and then, with every mass set to 25 u, melted the middle of the stack at 5000 K, held it at 3200 K for 4.5 ps, cooled it to 1400 K in 9 ps and then to 100 K, and relaxed it. r²SCAN in our DFT code at 500 eV (PAW, Γ point, dipole correction) then relaxed it for up to 12 steps, towards 0.12 eV/Å. Atoms tagged 0 stayed where the potentials put them, and those tagged 2 moved as one body. The undoped stacks' and crystalline oxides' values were calculated beforehand in our DFT code, with the same PAW files. A threshold shift is the vacuum step of a blank, which is the same stack with a layer of HfO₂, less this stack's. The learned potential is poor for open 4f shells, so it melted La in place of Pm, and only the DFT relaxation tells the two apart. There Pm is trivalent, with its 4f electrons held in the core, so their levels are left out of the gap.", "check_against_measurements": "This method missed its check: for six elements, differences between mean shifts were 0.32 V off, where 0.25 was allowed and predicting no change gives 0.44. That supports a large change's direction, and not its size. The other quantities are unchecked. No measured shift was compared for B. No measured shift was compared for Pm.", "limits": "There is no silicon channel, gate metal or fixed charge, and the layer was put at the interface by hand. The potentials have no explicit long-range electrostatics. PET-MAD's energies favour large dipoles more than r²SCAN's do, so it probably exaggerates differences between layers. The slab's free faces can set its gap. The melt's height is fixed by an assumed volume for each oxide, which the added thickness mostly repeats.", "note": "This is one small glass. Its step scatters from glass to glass by 0.6 to 1.2 V, depending on the layer, so only the mean of many is a prediction. A state's shares are as our DFT code divides it among the atoms, and another division would give other shares.", "caution": "Some of these results are doubtful; see the notes after them.", "zero_of_the_shifts": "The blank only adds HfO₂ to HfO₂, which should shift nothing, yet its vacuum step lies 0.26 ± 0.05 V from that of the stack with no layer, for an unknown cause. So the zero of these shifts is unsure by about that much, and those from the blank were mostly more negative than the measured ones.", "threshold_shift_of_all_cells_V": {"mean": -0.311, "standard_error": 0.077, "cells": 128, "mean_from_the_stack_with_no_layer": -0.047}, "r2SCAN": {"vacuum_step_hafnia_less_silica_eV": -0.876, "slab_gap_eV": 4.0, "highest_filled_state_shares": {"O": 0.93, "Si": 0.01, "Hf": 0.01, "Pm": 0.03, "B": 0.03}, "lowest_empty_state_shares": {"O": 0.38, "Si": 0.0, "Hf": 0.61, "Pm": 0.0, "B": 0.01}, "threshold_shift_V": -0.946, "largest_force_left_eV_per_angstrom": 0.279, "dopants": {"B": {"effective_coordination_number": 3.02, "oxygen_bond_angstrom": 1.383, "share_of_its_oxygens_on_Si": 0.22, "share_of_its_oxygens_on_Hf": 0.72}, "Pm": {"effective_coordination_number": 4.78, "oxygen_bond_angstrom": 2.325, "share_of_its_oxygens_on_Si": 0.25, "share_of_its_oxygens_on_Hf": 0.5}}, "Si_O_Si_bridges": 43, "oxygens_on_one_Si": 10, "O_O_bonds": 0}, "structure_from_the_learned_potentials": {"cell_angstrom": [10.5, 10.5, 29.0], "elements": "O O Si O O O O O O Si Si Si Si O O Si O Si O O O Si Si O O Si O O Si O O O O Si O Si Si O O Si O O O O O O O O Si O O O Si O O O O Si Si Si Si O Si Si O O O O O Si O O Hf O O Hf O Hf Hf O O O Hf Hf O O Hf O Hf O Hf O O O Hf O Hf O O O O O Hf O O O O O O O O O O O O O O O O Hf O O Hf Hf O O O Hf O O Hf Hf O O O Hf O O Hf Hf O Hf Hf Hf O O Pm O O O Pm O O O B B O O B O B B O B", "tags": "11001001010010001110111011101010100111100110100101100101011000010011101021212121212121112222221211111221222211121111211111121122221122221221212211111111111111111111", "positions_angstrom": [[9.682, 2.993, 12.899], [4.248, 8.631, 10.023], [0.344, 5.976, 6.353], [9.718, 9.804, 5.542], [2.909, 1.994, 9.15], [4.152, 6.838, 8.04], [7.251, 0.693, 5.426], [6.722, 4.299, 11.592], [0.529, 8.757, 7.66], [9.64, 2.271, 11.415], [0.458, 9.596, 9.032], [3.5, 6.407, 6.613], [3.713, 5.468, 11.042], [6.832, 5.11, 6.903], [0.654, 3.058, 8.085], [5.507, 4.121, 6.771], [7.205, 10.296, 9.928], [8.582, 9.992, 10.791], [7.641, 5.451, 9.265], [6.113, 8.684, 8.046], [0.553, 2.497, 10.606], [4.23, 2.974, 9.452], [6.778, 5.628, 10.637], [4.323, 5.068, 6.156], [9.459, 0.668, 11.501], [2.163, 9.1, 13.648], [3.474, 4.957, 12.576], [5.189, 3.599, 8.279], [1.251, 2.054, 9.179], [5.562, 2.706, 5.899], [5.19, 5.993, 10.592], [8.28, 10.356, 7.629], [8.266, 2.642, 10.601], [6.818, 10.139, 8.312], [4.544, 0.043, 5.51], [3.303, 1.401, 14.684], [2.673, 4.218, 13.785], [2.972, 8.599, 12.332], [9.591, 9.211, 9.811], [5.759, 1.071, 6.063], [3.595, 9.379, 7.66], [2.648, 6.643, 10.693], [5.384, 2.31, 10.416], [9.48, 6.137, 7.283], [2.71, 2.582, 13.726], [8.721, 3.647, 7.633], [3.735, 7.748, 5.651], [1.649, 9.074, 10.03], [0.486, 8.895, 6.026], [0.093, 2.705, 15.486], [8.233, 9.181, 12.164], [1.92, 6.02, 6.831], [4.563, 8.34, 8.464], [6.001, 8.047, 12.732], [1.916, 9.595, 5.581], [3.407, 4.181, 10.132], [0.292, 7.362, 5.457], [2.837, 8.255, 10.76], [6.749, 2.692, 11.278], [8.717, 0.44, 6.158], [3.476, 9.358, 6.032], [0.119, 4.393, 5.874], [10.071, 3.192, 6.868], [10.286, 3.716, 14.269], [9.642, 1.796, 6.156], [0.574, 0.648, 8.656], [8.095, 7.185, 13.596], [4.883, 1.595, 14.775], [8.085, 9.986, 14.873], [8.234, 5.179, 7.77], [9.934, 9.096, 15.909], [5.866, 0.78, 7.659], [6.642, 6.003, 22.048], [7.282, 3.382, 19.241], [4.893, 7.116, 21.756], [4.754, 7.092, 19.495], [6.64, 4.63, 23.52], [1.558, 4.866, 19.146], [1.394, 3.339, 23.148], [6.009, 8.665, 18.883], [3.144, 4.63, 23.518], [6.658, 0.548, 19.945], [8.393, 8.59, 23.143], [1.517, 9.938, 19.364], [1.395, 9.845, 21.561], [1.084, 4.586, 13.8], [6.651, 2.146, 17.853], [10.188, 6.126, 19.78], [3.142, 6.003, 22.045], [3.142, 9.88, 23.52], [10.143, 0.756, 22.044], [10.143, 4.633, 23.52], [3.143, 2.189, 23.574], [6.643, 7.439, 23.572], [9.361, 8.829, 13.835], [1.394, 4.594, 21.564], [8.235, 5.01, 19.288], [6.613, 6.076, 19.879], [10.371, 3.724, 18.72], [3.049, 10.456, 13.937], [7.478, 7.074, 15.84], [8.391, 4.594, 21.565], [8.393, 3.339, 23.147], [6.41, 5.595, 14.306], [10.143, 2.191, 23.572], [3.142, 7.439, 23.57], [4.893, 1.868, 21.757], [10.143, 7.442, 23.571], [10.175, 0.057, 19.943], [7.566, 6.848, 11.31], [2.833, 3.712, 18.268], [8.391, 9.844, 21.56], [8.818, 7.974, 19.243], [0.624, 8.096, 18.729], [0.869, 1.008, 17.782], [3.452, 8.669, 19.406], [8.392, 7.119, 21.756], [3.16, 5.939, 19.951], [5.517, 3.631, 16.921], [1.188, 7.701, 16.654], [0.623, 9.375, 13.217], [7.873, 9.434, 17.207], [8.319, 9.973, 19.353], [6.642, 0.754, 22.047], [5.182, 0.807, 17.788], [3.021, 0.68, 19.902], [10.142, 9.882, 23.513], [1.394, 8.59, 23.144], [4.892, 9.841, 21.562], [1.394, 1.871, 21.757], [6.188, 8.154, 16.854], [9.837, 2.389, 17.338], [4.894, 4.592, 21.562], [6.644, 2.189, 23.573], [6.643, 9.88, 23.518], [4.893, 8.587, 23.146], [10.221, 6.484, 16.111], [8.392, 1.87, 21.756], [3.142, 0.754, 22.048], [3.918, 4.787, 17.024], [1.392, 7.119, 21.755], [4.792, 10.293, 19.387], [10.142, 6.005, 22.048], [4.894, 3.338, 23.146], [8.636, 5.131, 17.294], [8.555, 1.146, 18.25], [5.757, 10.122, 13.565], [9.133, 4.724, 14.937], [3.407, 4.65, 15.154], [5.287, 9.094, 15.526], [6.582, 3.383, 14.635], [4.897, 6.571, 17.538], [7.925, 2.493, 16.316], [6.703, 1.854, 12.647], [9.302, 5.487, 16.154], [1.837, 0.488, 16.943], [2.035, 6.075, 17.497], [2.075, 8.079, 14.899], [7.178, 7.537, 12.425], [2.078, 9.656, 17.242], [8.639, 9.552, 16.097], [7.265, 6.546, 14.606], [2.496, 1.282, 16.078], [10.026, 7.437, 19.264]]}, "structure_after_r2SCAN": {"cell_angstrom": [10.5, 10.5, 29.0], "elements": "O O Si O O O O O O Si Si Si Si O O Si O Si O O O Si Si O O Si O O Si O O O O Si O Si Si O O Si O O O O O O O O Si O O O Si O O O O Si Si Si Si O Si Si O O O O O Si O O Hf O O Hf O Hf Hf O O O Hf Hf O O Hf O Hf O Hf O O O Hf O Hf O O O O O Hf O O O O O O O O O O O O O O O O Hf O O Hf Hf O O O Hf O O Hf Hf O O O Hf O O Hf Hf O Hf Hf Hf O O Pm O O O Pm O O O B B O O B O B B O B", "tags": "11001001010010001110111011101010100111100110100101100101011000010011101021212121212121112222221211111221222211121111211111121122221122221221212211111111111111111111", "positions_angstrom": [[9.608, 3.181, 12.714], [4.248, 8.67, 10.008], [0.344, 5.976, 6.353], [9.718, 9.804, 5.542], [2.915, 1.985, 9.162], [4.152, 6.838, 8.04], [7.251, 0.693, 5.426], [6.792, 4.521, 11.605], [0.529, 8.757, 7.66], [9.577, 2.35, 11.307], [0.458, 9.596, 9.032], [3.5, 6.407, 6.613], [3.651, 5.554, 10.843], [6.832, 5.11, 6.903], [0.654, 3.058, 8.085], [5.507, 4.121, 6.771], [7.194, 10.33, 9.917], [8.573, 10.015, 10.768], [7.669, 5.482, 9.256], [6.113, 8.684, 8.046], [0.528, 2.503, 10.568], [4.19, 3.028, 9.44], [6.752, 5.808, 10.563], [4.323, 5.068, 6.156], [9.345, 0.754, 11.471], [2.091, 9.26, 13.513], [3.475, 5.135, 12.397], [5.189, 3.599, 8.279], [1.254, 2.047, 9.17], [5.562, 2.706, 5.899], [5.146, 5.986, 10.407], [8.28, 10.356, 7.629], [8.219, 2.752, 10.468], [6.818, 10.139, 8.312], [4.544, 0.043, 5.51], [3.11, 1.684, 14.275], [2.507, 4.465, 13.506], [2.897, 8.588, 12.292], [9.588, 9.238, 9.8], [5.759, 1.071, 6.063], [3.595, 9.379, 7.66], [2.59, 6.723, 10.507], [5.347, 2.51, 10.491], [9.48, 6.137, 7.283], [2.468, 2.848, 13.332], [8.721, 3.647, 7.633], [3.735, 7.748, 5.651], [1.655, 9.165, 10.026], [0.486, 8.895, 6.026], [0.02, 3.195, 15.271], [8.237, 9.132, 12.101], [1.92, 6.02, 6.831], [4.563, 8.34, 8.464], [5.928, 8.555, 12.498], [1.916, 9.595, 5.581], [3.287, 4.254, 9.974], [0.292, 7.362, 5.457], [2.826, 8.312, 10.719], [6.771, 2.912, 11.239], [8.717, 0.44, 6.158], [3.476, 9.358, 6.032], [0.119, 4.393, 5.874], [10.071, 3.192, 6.868], [10.179, 4.066, 13.965], [9.642, 1.796, 6.156], [0.574, 0.648, 8.656], [7.808, 7.28, 13.379], [4.69, 1.936, 14.333], [8.04, 10.167, 14.607], [8.234, 5.179, 7.77], [9.835, 9.562, 15.894], [5.866, 0.78, 7.659], [6.526, 6.599, 21.727], [7.256, 3.983, 18.796], [4.778, 7.713, 21.436], [4.618, 7.622, 19.192], [6.525, 5.226, 23.199], [1.433, 5.351, 18.904], [1.279, 3.936, 22.827], [5.874, 9.191, 18.619], [3.028, 5.227, 23.198], [6.539, 1.158, 19.596], [8.278, 9.186, 22.823], [1.396, 10.54, 19.057], [1.28, 10.441, 21.24], [0.952, 4.933, 13.421], [6.541, 2.619, 17.562], [10.088, 6.696, 19.501], [3.026, 6.599, 21.725], [3.027, 10.476, 23.199], [10.027, 1.353, 21.723], [10.027, 5.229, 23.2], [3.028, 2.786, 23.254], [6.528, 8.036, 23.252], [9.286, 8.656, 13.949], [1.279, 5.19, 21.243], [8.191, 5.594, 18.965], [6.533, 6.627, 19.539], [10.228, 4.218, 18.594], [2.783, 10.741, 13.579], [7.301, 7.514, 15.597], [8.276, 5.191, 21.244], [8.278, 3.935, 22.827], [6.03, 5.918, 14.333], [10.028, 2.788, 23.251], [3.026, 8.035, 23.25], [4.778, 2.464, 21.437], [10.028, 8.039, 23.251], [10.05, 0.633, 19.633], [7.35, 7.194, 11.046], [2.761, 4.254, 18.03], [8.276, 10.44, 21.239], [8.723, 8.529, 18.916], [0.552, 8.656, 18.525], [0.757, 1.614, 17.471], [3.331, 9.226, 19.096], [8.277, 7.715, 21.436], [3.006, 6.522, 19.642], [5.346, 4.039, 16.613], [1.044, 8.244, 16.442], [0.485, 9.24, 13.191], [7.686, 9.985, 16.963], [8.205, 10.534, 19.05], [6.527, 1.35, 21.727], [5.054, 1.298, 17.442], [2.913, 1.261, 19.588], [10.027, 10.479, 23.193], [1.278, 9.186, 22.823], [4.777, 10.437, 21.242], [1.279, 2.467, 21.436], [6.041, 8.649, 16.604], [9.686, 3.004, 17.085], [4.778, 5.188, 21.241], [6.528, 2.786, 23.253], [6.528, 10.477, 23.198], [4.778, 9.183, 22.826], [10.033, 7.15, 15.332], [8.277, 2.466, 21.436], [3.027, 1.35, 21.727], [3.805, 5.235, 16.702], [1.277, 7.716, 21.435], [4.664, 10.835, 19.067], [10.026, 6.601, 21.727], [4.778, 3.935, 22.825], [8.898, 5.654, 16.909], [8.463, 1.68, 17.928], [5.896, 10.522, 13.457], [9.053, 5.134, 14.548], [3.147, 4.859, 14.926], [5.124, 9.596, 15.32], [6.302, 3.723, 14.388], [4.716, 7.064, 17.248], [7.741, 2.976, 15.98], [6.79, 2.12, 12.632], [9.302, 5.985, 15.658], [1.674, 1.027, 16.622], [1.666, 6.524, 17.22], [2.225, 8.422, 14.889], [7.127, 8.011, 12.174], [1.893, 10.196, 16.97], [8.527, 10.004, 15.903], [6.954, 6.848, 14.427], [2.359, 1.712, 15.703], [9.938, 8.006, 18.996]]}, "notes_on_the_results": {"known_limit": "Where our DFT code holds a lanthanide's 4f shell in the core, it uses pslibrary's PAW files with an added f projector. That projector was set by agreement with VASP, so a repeat in VASP isn't wholly independent. "}, "run_times": ["melt and quench of 2 cells with the learned potential PET-MAD, 64 runs (164 atoms): 3,337 to 7,454 s each on 4 vCPUs (AMD EPYC).", "r²SCAN relaxation in our DFT code, 128 runs (164 atoms): 127 to 736 s each on 16 vCPUs (AMD EPYC, Intel Xeon).", "HSE06 single point in our DFT code, 4 runs (164 atoms): 388 to 731 s each on 16 vCPUs (AMD EPYC, Intel Xeon)."]}